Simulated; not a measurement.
{"material": "amorphous Si₉₁Y₉ oxynitride with 17% N", "nominal_atomic_percent": {"N": 10.93, "O": 53.38, "Si": 32.48, "Y": 3.21}, "how_its_cells_were_made": "The learned potential PET-MAD-S 1.6 cooled 6 melts of about 100 atoms (starting temperature 4000 to 4400 K) at 87 to 96 K/ps, with its pressure corrected to DFT's, to 45% of their starting temperature, and then to 300 K in a few ps. VASP, in r²SCAN+rVV10 without spin, then relaxed each glass's atoms and volume at 0 K. Springs kept the hot anions from pairing. So fast a quench leaves more disorder than a real glass has, and the composition may really crystallise or unmix.", "cell": "Number 1 of 6. One cell's values scatter about the glass's.", "atoms_in_the_cell": {"N": 11, "O": 54, "Si": 33, "Y": 3}, "structure": {"method": "A learned potential's quench, last relaxed in r²SCAN+rVV10 by our DFT code.", "cubic_cell_side_angstrom": 11.212, "positions_angstrom": {"N": [[4.38, 6.32, 2.9], [5.9, 1.29, 2.79], [3.64, 3.64, 9.89], [0.29, 5.58, 6.32], [8.59, 7.8, 2.29], [6.31, 7.6, 9.69], [10.85, 1.45, 1.27], [7.0, 10.43, 2.22], [6.24, 5.79, 0.57], [8.82, 6.28, 11.08], [7.69, 5.03, 9.38]], "O": [[5.16, 5.31, 5.32], [2.66, 5.08, 4.84], [9.66, 8.84, 4.41], [1.37, 1.83, 9.25], [10.03, 1.22, 9.92], [1.64, 6.69, 8.25], [1.72, 1.57, 3.0], [1.57, 11.1, 5.43], [5.27, 8.17, 1.04], [10.25, 4.14, 4.33], [0.58, 6.13, 3.71], [9.84, 5.45, 2.06], [8.19, 1.7, 0.92], [4.49, 1.28, 10.69], [8.03, 2.63, 8.27], [4.28, 3.55, 3.58], [2.11, 9.79, 7.82], [6.89, 3.69, 2.97], [10.9, 1.47, 4.7], [2.12, 8.44, 1.73], [10.38, 5.49, 8.89], [5.16, 3.24, 1.11], [11.13, 9.25, 6.48], [3.87, 8.31, 8.96], [4.79, 6.29, 7.83], [5.88, 8.61, 7.09], [8.56, 8.63, 6.82], [7.71, 8.94, 0.13], [6.27, 3.01, 10.1], [1.82, 2.75, 0.37], [1.59, 8.36, 10.24], [9.06, 4.51, 6.68], [9.55, 3.61, 10.92], [10.98, 7.61, 0.82], [1.34, 4.37, 9.13], [8.67, 1.08, 3.42], [9.42, 10.36, 1.51], [5.56, 10.12, 10.43], [9.18, 10.95, 5.73], [2.17, 7.63, 5.14], [4.24, 10.78, 1.4], [3.0, 10.48, 10.21], [0.3, 10.68, 3.11], [0.65, 3.85, 2.27], [3.57, 6.32, 0.28], [4.65, 10.03, 3.81], [10.53, 2.62, 7.72], [7.08, 6.38, 6.76], [7.17, 8.03, 4.69], [0.55, 10.16, 0.52], [8.61, 2.18, 5.78], [5.96, 4.02, 7.52], [0.09, 0.19, 7.74], [9.14, 6.35, 4.79]], "Si": [[7.14, 6.29, 10.46], [0.59, 5.53, 8.07], [7.52, 0.87, 2.32], [5.33, 10.85, 2.64], [8.16, 9.36, 1.63], [10.91, 10.95, 1.62], [8.63, 7.67, 4.0], [6.14, 8.74, 10.98], [7.17, 7.94, 6.32], [1.02, 2.39, 1.73], [5.27, 7.8, 8.36], [11.11, 1.45, 8.69], [4.79, 2.84, 10.78], [9.3, 5.06, 9.98], [9.08, 2.96, 7.1], [2.55, 9.24, 9.27], [2.06, 3.11, 9.97], [1.49, 6.19, 5.11], [9.34, 1.1, 4.88], [10.98, 4.88, 3.09], [6.91, 3.66, 8.78], [5.75, 5.44, 6.77], [4.29, 10.96, 11.02], [0.99, 10.4, 6.83], [9.66, 1.95, 0.12], [9.99, 5.2, 5.56], [0.91, 0.61, 4.1], [9.65, 9.43, 5.91], [9.62, 6.88, 1.25], [1.07, 8.6, 0.58], [4.11, 5.12, 4.06], [4.82, 6.52, 1.25], [5.48, 2.93, 2.72]], "Y": [[3.18, 5.87, 9.53], [7.57, 4.16, 1.11], [3.33, 8.35, 3.45]]}}, "density": {"method": "The volume that VASP's r²SCAN+rVV10 gave after the learned potential's quench.", "known_error": "It was 4% from the measured density (root mean square) in 45 oxide glasses and dense films.", "g_per_cm3": 2.61}, "thermal_conductivity": {"method": "Calculated by the harmonic theory of Allen and Feldman, in r²SCAN+rVV10 without spin, by our plane-wave PAW DFT code. That relaxed the cell's atoms again at its volume, to 0.003 eV/Å, and found its force constants by perturbation theory, at 500 eV and Γ. They were interpolated to 4×4×4 wavevectors, with the long-ranged forces of the Born charges. A mode's diffusivity sums its couplings to the others by the heat flux, and we gave that sum's delta function a Gaussian's standard deviation of 1.5 meV, which is four spacings of the lower half of the modes. The modes have Bose–Einstein statistics, and the structure is frozen at every temperature. Anharmonicity, the long free paths of sound waves, any electrons' heat and a film's interfaces are left out.", "known_error": "It usually reads low, and it failed its check on films. For about 55 bulk oxide glasses at room temperature, it gave a median 0.8 of the measured value, and 0.65 to 1.1 for eight in ten. About a quarter of those were measured as diffusivities, which we multiplied by our own heat capacities. For 19 oxide and nitride films the median was 0.8 too, but that range was 0.5 to 1.6, and it predicted the changes between one laboratory's films no better than assuming none. In–Zn and In–Ga–Zn oxides read 0.45 to 0.75, and no oxide of Hf or Zr could be checked. Other temperatures are nearly unchecked, and the cold values can be much lower still, as Si₃N₄'s was at 100 K.", "at_300_k_w_per_m_k": 0.888, "along_x_y_and_z_at_300_k_w_per_m_k": [0.799, 0.865, 0.999], "by_temperature_w_per_m_k": {"100 K": 0.407, "150 K": 0.589, "200 K": 0.72, "250 K": 0.816, "300 K": 0.888, "400 K": 0.986, "500 K": 1.05, "600 K": 1.09}}, "dielectric_response": {"method": "Perturbation theory in r²SCAN+rVV10 by our DFT code, on a shifted 2×2×2 mesh, with the ions' part from the harmonic modes at Γ. One soft mode can dominate that part in a cell.", "known_error": "These weren't themselves checked against measurements. In 356 oxide cells both constants were a median 2% above those of a method in VASP, whose static constant erred by about 25% against measured oxides. That one was 1.6 to 1.8 times too high for five of nine films with much La or Zr, and only 0.4 to 0.6 of the four highest measured constants, those of Nb₂O₅, SrTa₂O₆, LaLuO₃ and a bismuth borate.", "electronic_dielectric_constant": 2.54, "static_dielectric_constant": 5.69, "mean_born_charges_e": {"N": -2.07, "O": -1.73, "Si": 3.22, "Y": 3.28}}, "run_times": ["r²SCAN+rVV10 relaxation, perturbation theory with a field and Allen–Feldman sums in our DFT code (101 atoms): 898 s on 16 vCPUs (AMD EPYC)."]}